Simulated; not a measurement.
{"material": "amorphous Si₀.₈Ba₀.₂O₁.₈ on 4H-SiC", "family": "amorphous insulators on GaN and silicon carbide", "design": {"channel": "4H-SiC", "host": "Si", "guest": "Ba", "share": 0.2, "nitrogen": 0}, "what": "one periodic stack of amorphous Si₀.₈Ba₀.₂O₁.₈ and 4H-SiC(0001), with two interfaces", "formula": "Ba7C120H24O75Si148", "method": "Quenched from the melt with the learned potential PET-MAD, and partly relaxed in r²SCAN with the channel's inner planes held. The barriers use this stack's line-up, HSE06 edges for the channel, and dielectric-dependent PBE0 edges for the vibrating glass. The channel is two mirrored halves, whose backs are capped with hydrogen and face each other across a gap.", "check_against_measurements": {"summary": "Barriers for holes were compared with 18 photoemission values from three groups, mostly of simple oxides on GaN. A change of insulator within one group's values was 0.63 eV off, against 1.03 eV for predicting no change, but among the metal oxides alone it was hardly better than predicting no change. Barriers for electrons failed the same check (1.6 eV off, no better than no change), and oxynitrides, the interface's own dipole and the other properties are unchecked.", "properties": {"barrier for holes": {"bar": "missed, with an error in a change of 0.63 eV, where 0.5 was allowed and predicting no change gives 1.03", "least_change_taken_as_resolved": "0.65 eV"}}, "failed": {"barrier for electrons": "an error in a change of 1.63 eV, against a bar of 0.50 and 1.60 for predicting no change"}}, "known_limit": "Against 12 measured cases on GaN and SiC, ten of this method's conduction edges were within about 0.8 eV, as often high as low. MgO's was about 3 eV too low, and that of an oxide of Al and Ti 1.5 eV too high. So a change in the barrier for electrons between insulators was no better than predicting none.", "caveats": ["By our own rule, a cell is partly crystallised if its cations' strongest Bragg peak is over half a perfect crystal's. Glassy ones have 0.15 to 0.4 of it, and some lie between.", "The hybrid's gaps of these glasses can miss those of real films by about 2 eV either way. Silica's is 9.9 eV against a measured 8.9 (Afanas'ev and Stesmans, 2000), and MgO's barriers on GaN are 2.3 eV for holes and 0.1 for electrons, against a measured 1.2 and 2.8 (Supardan and colleagues, 2019)."], "against_photoemission": "This very pair wasn't compared. In the check's SiO₂ on 4H-SiC, the insulator's conduction edge over the channel's valence edge is 0.13 eV above one group's measured value, and the barrier for holes is 0.88 eV above one group's measured value. This design may miss by another amount.", "quench_ps": 13.8, "partly_crystallised": false, "strongest_bragg_peak_of_the_cations": 0.233, "barriers_ev": {"electrons": 2.282, "holes": 2.433}, "r2scan_gap_at_one_k_point_ev": 3.127, "largest_force_left_ev_angstrom": 0.098, "structure_from_learned_potential": {"lattice_angstrom": [[9.228, 5.328, 0.0], [-9.228, 5.328, 0.0], [0.0, 0.0, 46.133]], "sites_fractional": [["Si", 0.9929, 0.4942, 0.5954], ["Si", 0.1687, 0.8318, 0.5946], ["Si", 0.9987, 0.9985, 0.5949], ["Si", 0.169, 0.3313, 0.5925], ["Si", 0.3338, 0.662, 0.596], ["Si", 0.332, 0.1637, 0.5922], ["Si", 0.4958, 0.4944, 0.5924], ["Si", 0.6624, 0.8438, 0.5954], ["Si", 0.4966, 0.9979, 0.592], ["Si", 0.6665, 0.3312, 0.5941], ["Si", 0.8314, 0.6739, 0.5968], ["Si", 0.8386, 0.1706, 0.5921], ["C", 0.1643, 0.6622, 0.5822], ["C", 0.3311, 0.9983, 0.5797], ["C", 0.1637, 0.1625, 0.5798], ["C", 0.3328, 0.4977, 0.5793], ["C", 0.4961, 0.8312, 0.5798], ["C", 0.501, 0.3305, 0.5795], ["C", 0.6636, 0.6707, 0.5831], ["C", 0.8339, 0.0003, 0.5807], ["C", 0.6676, 0.1661, 0.5797], ["C", 0.8305, 0.5042, 0.5819], ["C", 0.9998, 0.8327, 0.5817], ["C", 0.004, 0.3358, 0.5796], ["Si", 0.1661, 0.6655, 0.5404], ["Si", 0.3326, 0.9994, 0.539], ["Si", 0.1655, 0.1655, 0.5391], ["Si", 0.333, 0.4999, 0.5391], ["Si", 0.4993, 0.8324, 0.5394], ["Si", 0.5005, 0.3328, 0.539], ["Si", 0.6662, 0.6678, 0.5403], ["Si", 0.8333, 0.9998, 0.5395], ["Si", 0.6668, 0.1667, 0.5391], ["Si", 0.833, 0.5017, 0.5402], ["Si", 0.9998, 0.8327, 0.5401], ["Si", 0.0012, 0.3344, 0.5391], ["C", 0.1667, 0.5, 0.5259], ["C", 0.3333, 0.8333, 0.5259], ["C", 0.1667, 1.0, 0.5259], ["C", 0.3333, 0.3333, 0.5259], ["C", 0.5, 0.6667, 0.5259], ["C", 0.5, 0.1667, 0.5259], ["C", 0.6667, 0.5, 0.5259], ["C", 0.8333, 0.8333, 0.5259], ["C", 0.6667, 1.0, 0.5259], ["C", 0.8333, 0.3333, 0.5259], ["C", 0.0, 0.6667, 0.5259], ["C", 0.0, 0.1667, 0.5259], ["Si", 0.1667, 0.5, 0.4849], ["Si", 0.3333, 0.8333, 0.4849], ["Si", 0.1667, 1.0, 0.4849], ["Si", 0.3333, 0.3333, 0.4849], ["Si", 0.5, 0.6667, 0.4849], ["Si", 0.5, 0.1667, 0.4849], ["Si", 0.6667, 0.5, 0.4849], ["Si", 0.8333, 0.8333, 0.4849], ["Si", 0.6667, 1.0, 0.4849], ["Si", 0.8333, 0.3333, 0.4849], ["Si", 0.0, 0.6667, 0.4849], ["Si", 0.0, 0.1667, 0.4849], ["C", 0.1667, 0.6667, 0.4712], ["C", 0.3333, 0.0, 0.4712], ["C", 0.1667, 0.1667, 0.4712], ["C", 0.3333, 0.5, 0.4712], ["C", 0.5, 0.8333, 0.4712], ["C", 0.5, 0.3333, 0.4712], ["C", 0.6667, 0.6667, 0.4712], ["C", 0.8333, 0.0, 0.4712], ["C", 0.6667, 0.1667, 0.4712], ["C", 0.8333, 0.5, 0.4712], ["C", 0.0, 0.8333, 0.4712], ["C", 0.0, 0.3333, 0.4712], ["Si", 0.1667, 0.6667, 0.4303], ["Si", 0.3333, 0.0, 0.4303], ["Si", 0.1667, 0.1667, 0.4303], ["Si", 0.3333, 0.5, 0.4303], ["Si", 0.5, 0.8333, 0.4303], ["Si", 0.5, 0.3333, 0.4303], ["Si", 0.6667, 0.6667, 0.4303], ["Si", 0.8333, 0.0, 0.4303], ["Si", 0.6667, 0.1667, 0.4303], ["Si", 0.8333, 0.5, 0.4303], ["Si", 0.0, 0.8333, 0.4303], ["Si", 0.0, 0.3333, 0.4303], ["C", 1.0, 0.5, 0.4168], ["C", 0.1667, 0.8333, 0.4168], ["C", 0.0, 0.0, 0.4168], ["C", 0.1667, 0.3333, 0.4168], ["C", 0.3333, 0.6667, 0.4168], ["C", 0.3333, 0.1667, 0.4168], ["C", 0.5, 0.5, 0.4168], ["C", 0.6667, 0.8333, 0.4168], ["C", 0.5, 1.0, 0.4168], ["C", 0.6667, 0.3333, 0.4168], ["C", 0.8333, 0.6667, 0.4168], ["C", 0.8333, 0.1667, 0.4168], ["Si", 1.0, 0.5, 0.3757], ["Si", 0.1667, 0.8333, 0.3757], ["Si", 0.0, 0.0, 0.3757], ["Si", 0.1667, 0.3333, 0.3757], ["Si", 0.3333, 0.6667, 0.3757], ["Si", 0.3333, 0.1667, 0.3757], ["Si", 0.5, 0.5, 0.3757], ["Si", 0.6667, 0.8333, 0.3757], ["Si", 0.5, 1.0, 0.3757], ["Si", 0.6667, 0.3333, 0.3757], ["Si", 0.8333, 0.6667, 0.3757], ["Si", 0.8333, 0.1667, 0.3757], ["C", 0.1667, 0.6667, 0.362], ["C", 0.3333, 0.0, 0.362], ["C", 0.1667, 0.1667, 0.362], ["C", 0.3333, 0.5, 0.362], ["C", 0.5, 0.8333, 0.362], ["C", 0.5, 0.3333, 0.362], ["C", 0.6667, 0.6667, 0.362], ["C", 0.8333, 0.0, 0.362], ["C", 0.6667, 0.1667, 0.362], ["C", 0.8333, 0.5, 0.362], ["C", 0.0, 0.8333, 0.362], ["C", 0.0, 0.3333, 0.362], ["H", 0.1667, 0.6667, 0.3389], ["H", 0.3333, 0.0, 0.3389], ["H", 0.1667, 0.1667, 0.3389], ["H", 0.3333, 0.5, 0.3389], ["H", 0.5, 0.8333, 0.3389], ["H", 0.5, 0.3333, 0.3389], ["H", 0.6667, 0.6667, 0.3389], ["H", 0.8333, 0.0, 0.3389], ["H", 0.6667, 0.1667, 0.3389], ["H", 0.8333, 0.5, 0.3389], ["H", 0.0, 0.8333, 0.3389], ["H", 0.0, 0.3333, 0.3389], ["Si", 0.011, 0.5112, 0.9976], ["Si", 0.169, 0.8415, 0.9995], ["Si", 0.0075, 0.0063, 0.9984], ["Si", 0.163, 0.3348, 0.0041], ["Si", 0.3359, 0.6805, 0.0027], ["Si", 0.3353, 0.1689, 0.0016], ["Si", 0.4894, 0.4969, 0.0009], ["Si", 0.6625, 0.8293, 0.999], ["Si", 0.5052, 0.0073, 0.0004], ["Si", 0.6683, 0.3366, 0.0001], ["Si", 0.8311, 0.6752, 0.9974], ["Si", 0.8316, 0.1718, 0.9997], ["C", 0.1664, 0.6747, 0.0143], ["C", 0.336, 0.0023, 0.0141], ["C", 0.1683, 0.1688, 0.0151], ["C", 0.3303, 0.507, 0.015], ["C", 0.5059, 0.8413, 0.0143], ["C", 0.5012, 0.3362, 0.0137], ["C", 0.6625, 0.6642, 0.0132], ["C", 0.835, 0.0018, 0.0107], ["C", 0.6685, 0.1719, 0.015], ["C", 0.8381, 0.508, 0.0102], ["C", 0.9997, 0.837, 0.0126], ["C", 0.9969, 0.3386, 0.0136], ["Si", 0.1658, 0.6679, 0.0548], ["Si", 0.3337, 0.9999, 0.0548], ["Si", 0.1665, 0.166, 0.0553], ["Si", 0.3333, 0.5016, 0.0554], ["Si", 0.5017, 0.8351, 0.0549], ["Si", 0.5004, 0.3337, 0.0547], ["Si", 0.6662, 0.6661, 0.0543], ["Si", 0.8338, 0.0002, 0.0535], ["Si", 0.6669, 0.1674, 0.055], ["Si", 0.8349, 0.502, 0.0533], ["Si", 0.9997, 0.8337, 0.054], ["Si", 0.9986, 0.3346, 0.0546], ["C", 0.1667, 0.5, 0.0681], ["C", 0.3333, 0.8333, 0.0681], ["C", 0.1667, 1.0, 0.0681], ["C", 0.3333, 0.3333, 0.0681], ["C", 0.5, 0.6667, 0.0681], ["C", 0.5, 0.1667, 0.0681], ["C", 0.6667, 0.5, 0.0681], ["C", 0.8333, 0.8333, 0.0681], ["C", 0.6667, 1.0, 0.0681], ["C", 0.8333, 0.3333, 0.0681], ["C", 0.0, 0.6667, 0.0681], ["C", 0.0, 0.1667, 0.0681], ["Si", 0.1667, 0.5, 0.1092], ["Si", 0.3333, 0.8333, 0.1092], ["Si", 0.1667, 1.0, 0.1092], ["Si", 0.3333, 0.3333, 0.1092], ["Si", 0.5, 0.6667, 0.1092], ["Si", 0.5, 0.1667, 0.1092], ["Si", 0.6667, 0.5, 0.1092], ["Si", 0.8333, 0.8333, 0.1092], ["Si", 0.6667, 1.0, 0.1092], ["Si", 0.8333, 0.3333, 0.1092], ["Si", 0.0, 0.6667, 0.1092], ["Si", 0.0, 0.1667, 0.1092], ["C", 0.1667, 0.6667, 0.1228], ["C", 0.3333, 0.0, 0.1228], ["C", 0.1667, 0.1667, 0.1228], ["C", 0.3333, 0.5, 0.1228], ["C", 0.5, 0.8333, 0.1228], ["C", 0.5, 0.3333, 0.1228], ["C", 0.6667, 0.6667, 0.1228], ["C", 0.8333, 0.0, 0.1228], ["C", 0.6667, 0.1667, 0.1228], ["C", 0.8333, 0.5, 0.1228], ["C", 0.0, 0.8333, 0.1228], ["C", 0.0, 0.3333, 0.1228], ["Si", 0.1667, 0.6667, 0.1637], ["Si", 0.3333, 0.0, 0.1637], ["Si", 0.1667, 0.1667, 0.1637], ["Si", 0.3333, 0.5, 0.1637], ["Si", 0.5, 0.8333, 0.1637], ["Si", 0.5, 0.3333, 0.1637], ["Si", 0.6667, 0.6667, 0.1637], ["Si", 0.8333, 0.0, 0.1637], ["Si", 0.6667, 0.1667, 0.1637], ["Si", 0.8333, 0.5, 0.1637], ["Si", 0.0, 0.8333, 0.1637], ["Si", 0.0, 0.3333, 0.1637], ["C", 1.0, 0.5, 0.1773], ["C", 0.1667, 0.8333, 0.1773], ["C", 0.0, 0.0, 0.1773], ["C", 0.1667, 0.3333, 0.1773], ["C", 0.3333, 0.6667, 0.1773], ["C", 0.3333, 0.1667, 0.1773], ["C", 0.5, 0.5, 0.1773], ["C", 0.6667, 0.8333, 0.1773], ["C", 0.5, 1.0, 0.1773], ["C", 0.6667, 0.3333, 0.1773], ["C", 0.8333, 0.6667, 0.1773], ["C", 0.8333, 0.1667, 0.1773], ["Si", 1.0, 0.5, 0.2183], ["Si", 0.1667, 0.8333, 0.2183], ["Si", 0.0, 0.0, 0.2183], ["Si", 0.1667, 0.3333, 0.2183], ["Si", 0.3333, 0.6667, 0.2183], ["Si", 0.3333, 0.1667, 0.2183], ["Si", 0.5, 0.5, 0.2183], ["Si", 0.6667, 0.8333, 0.2183], ["Si", 0.5, 1.0, 0.2183], ["Si", 0.6667, 0.3333, 0.2183], ["Si", 0.8333, 0.6667, 0.2183], ["Si", 0.8333, 0.1667, 0.2183], ["C", 0.1667, 0.6667, 0.232], ["C", 0.3333, 0.0, 0.232], ["C", 0.1667, 0.1667, 0.232], ["C", 0.3333, 0.5, 0.232], ["C", 0.5, 0.8333, 0.232], ["C", 0.5, 0.3333, 0.232], ["C", 0.6667, 0.6667, 0.232], ["C", 0.8333, 0.0, 0.232], ["C", 0.6667, 0.1667, 0.232], ["C", 0.8333, 0.5, 0.232], ["C", 0.0, 0.8333, 0.232], ["C", 0.0, 0.3333, 0.232], ["H", 0.1667, 0.6667, 0.2552], ["H", 0.3333, 0.0, 0.2552], ["H", 0.1667, 0.1667, 0.2552], ["H", 0.3333, 0.5, 0.2552], ["H", 0.5, 0.8333, 0.2552], ["H", 0.5, 0.3333, 0.2552], ["H", 0.6667, 0.6667, 0.2552], ["H", 0.8333, 0.0, 0.2552], ["H", 0.6667, 0.1667, 0.2552], ["H", 0.8333, 0.5, 0.2552], ["H", 0.0, 0.8333, 0.2552], ["H", 0.0, 0.3333, 0.2552], ["Si", 0.8956, 0.5211, 0.7608], ["O", 0.8274, 0.7069, 0.6331], ["O", 0.915, 0.1932, 0.764], ["O", 0.1811, 0.839, 0.6296], ["O", 0.274, 0.5252, 0.9324], ["Si", 0.5241, 0.0527, 0.7942], ["Si", 0.791, 0.4511, 0.8558], ["O", 0.1768, 0.8678, 0.9634], ["O", 0.1667, 0.8749, 0.7441], ["O", 0.4873, 0.3043, 0.9028], ["O", 0.8121, 0.1788, 0.9644], ["O", 0.7458, 0.5126, 0.8842], ["Si", 0.3329, 0.4372, 0.861], ["O", 0.3008, 0.4354, 0.8274], ["O", 0.3456, 0.3404, 0.6758], ["O", 0.9364, 0.6817, 0.77], ["Si", 0.7948, 0.8516, 0.7165], ["O", 0.3583, 0.6385, 0.7078], ["O", 0.4952, 0.0642, 0.8723], ["O", 0.4662, 0.9394, 0.8206], ["O", 0.7292, 0.2058, 0.7272], ["O", 0.3212, 0.0264, 0.6756], ["O", 0.3296, 0.1749, 0.6276], ["O", 0.3365, 0.7183, 0.9685], ["O", 0.4991, 0.5113, 0.8719], ["Si", 0.92, 0.8535, 0.6541], ["O", 0.86, 0.3748, 0.6775], ["O", 0.2574, 0.2887, 0.9242], ["O", 0.1544, 0.3254, 0.9694], ["O", 0.6841, 0.1311, 0.6648], ["O", 0.9893, 0.9881, 0.631], ["Si", 0.1883, 0.0169, 0.9496], ["Si", 0.3102, 0.8712, 0.7544], ["Si", 0.7971, 0.2883, 0.6459], ["O", 0.6622, 0.6949, 0.7224], ["Si", 0.3377, 0.7043, 0.8884], ["O", 0.3974, 0.0297, 0.7711], ["Si", 0.6868, 0.8675, 0.8861], ["O", 0.2361, 0.7152, 0.9145], ["O", 0.9519, 0.5613, 0.8459], ["Ba", 0.1737, 0.5877, 0.8197], ["O", 0.4879, 0.9889, 0.6271], ["Ba", 0.4538, 0.604, 0.7606], ["O", 0.0372, 0.9456, 0.7878], ["O", 0.3246, 0.1535, 0.9662], ["Ba", 0.9515, 0.8133, 0.841], ["O", 0.8216, 0.7005, 0.962], ["O", 0.0375, 0.8382, 0.6731], ["Ba", 0.2546, 0.1924, 0.8041], ["Ba", 0.5527, 0.6347, 0.6705], ["Si", 0.0195, 0.8538, 0.7597], ["O", 0.5272, 0.0307, 0.965], ["Si", 0.7152, 0.7342, 0.9407], ["O", 0.2271, 0.7526, 0.6806], ["Si", 0.3756, 0.7897, 0.6982], ["O", 0.4064, 0.9036, 0.7245], ["O", 0.7287, 0.0369, 0.8816], ["O", 0.0563, 0.5404, 0.9621], ["O", 0.2532, 0.987, 0.8401], ["Ba", 0.4368, 0.194, 0.7112], ["O", 0.1907, 0.322, 0.6282], ["Si", 0.0501, 0.3514, 0.7544], ["O", 0.9591, 0.4569, 0.6299], ["Si", 0.6625, 0.1432, 0.8832], ["O", 0.7581, 0.407, 0.7785], ["Si", 0.2003, 0.8751, 0.6642], ["O", 0.6678, 0.1864, 0.917], ["O", 0.4442, 0.4664, 0.9665], ["O", 0.2624, 0.2597, 0.8706], ["O", 0.9417, 0.8854, 0.7328], ["O", 0.6619, 0.8832, 0.6309], ["Si", 0.3769, 0.9538, 0.8491], ["O", 0.8212, 0.8683, 0.6802], ["O", 0.8515, 0.1898, 0.6271], ["O", 0.7734, 0.8562, 0.9155], ["O", 0.0127, 0.3581, 0.7195], ["O", 0.0414, 0.0124, 0.9629], ["O", 0.3014, 0.7422, 0.7725], ["O", 0.5057, 0.3964, 0.7831], ["Si", 0.332, 0.3145, 0.642], ["O", 0.2259, 0.0464, 0.9146], ["Si", 0.6238, 0.3748, 0.7995], ["O", 0.6156, 0.5817, 0.9237], ["Si", 0.6668, 0.176, 0.9512], ["O", 0.3443, 0.6488, 0.6302], ["O", 0.6638, 0.3169, 0.9648], ["Si", 0.7586, 0.097, 0.7486], ["O", 0.6417, 0.7955, 0.9641], ["O", 0.5149, 0.8649, 0.6766], ["O", 0.6773, 0.3201, 0.6296], ["O", 0.7376, 0.8151, 0.8591], ["Ba", 0.1545, 0.4787, 0.6685], ["Si", 0.5897, 0.4793, 0.896], ["O", 0.0203, 0.4786, 0.7685], ["Si", 0.8591, 0.3514, 0.7117], ["O", 0.2012, 0.3728, 0.7631], ["Si", 0.2932, 0.4042, 0.9485], ["O", 0.7539, 0.9733, 0.728], ["O", 0.3072, 0.7881, 0.8621], ["O", 0.8593, 0.4899, 0.7264], ["O", 0.643, 0.0352, 0.775], ["O", 0.7577, 0.2879, 0.8637], ["O", 0.5097, 0.7807, 0.8946], ["Si", 0.2131, 0.6267, 0.9446], ["O", 0.6834, 0.4558, 0.8304], ["Si", 0.5952, 0.9738, 0.6497], ["Si", 0.3109, 0.2148, 0.9012], ["O", 0.4756, 0.4588, 0.6275], ["O", 0.566, 0.2056, 0.8085], ["O", 0.2706, 0.5384, 0.8754]]}, "structure_after_r2scan": {"lattice_angstrom": [[9.228, 5.328, 0.0], [-9.228, 5.328, 0.0], [0.0, 0.0, 46.133]], "sites_fractional": [["Si", 0.9933, 0.493, 0.5953], ["Si", 0.1682, 0.8302, 0.5943], ["Si", 0.9986, 0.997, 0.5949], ["Si", 0.1694, 0.33, 0.5926], ["Si", 0.3336, 0.6607, 0.596], ["Si", 0.3322, 0.1627, 0.5921], ["Si", 0.4959, 0.4933, 0.5923], ["Si", 0.6622, 0.8426, 0.5952], ["Si", 0.4962, 0.9966, 0.5919], ["Si", 0.6664, 0.3304, 0.5939], ["Si", 0.8316, 0.6724, 0.5966], ["Si", 0.838, 0.1688, 0.5921], ["C", 0.1642, 0.6611, 0.5821], ["C", 0.3309, 0.9973, 0.5796], ["C", 0.1635, 0.1612, 0.5799], ["C", 0.3329, 0.4968, 0.5794], ["C", 0.496, 0.8303, 0.5798], ["C", 0.5012, 0.3297, 0.5794], ["C", 0.6635, 0.6696, 0.5832], ["C", 0.834, 0.9992, 0.5808], ["C", 0.6672, 0.165, 0.5797], ["C", 0.8308, 0.5032, 0.5819], ["C", 0.9999, 0.8316, 0.5815], ["C", 0.004, 0.3342, 0.5797], ["Si", 0.166, 0.665, 0.5404], ["Si", 0.3326, 0.9993, 0.539], ["Si", 0.1654, 0.1651, 0.5392], ["Si", 0.3329, 0.4997, 0.5392], ["Si", 0.4992, 0.8321, 0.5394], ["Si", 0.5006, 0.3325, 0.539], ["Si", 0.666, 0.6676, 0.5403], ["Si", 0.8334, 0.9996, 0.5396], ["Si", 0.6666, 0.1664, 0.5392], ["Si", 0.8332, 0.5016, 0.5402], ["Si", 0.9998, 0.8326, 0.54], ["Si", 0.0015, 0.3342, 0.5392], ["C", 0.1667, 0.5, 0.5259], ["C", 0.3333, 0.8333, 0.5259], ["C", 0.1667, 1.0, 0.5259], ["C", 0.3333, 0.3333, 0.5259], ["C", 0.5, 0.6667, 0.5259], ["C", 0.5, 0.1667, 0.5259], ["C", 0.6667, 0.5, 0.5259], ["C", 0.8333, 0.8333, 0.5259], ["C", 0.6667, 1.0, 0.5259], ["C", 0.8333, 0.3333, 0.5259], ["C", 0.0, 0.6667, 0.5259], ["C", 0.0, 0.1667, 0.5259], ["Si", 0.1667, 0.5, 0.4849], ["Si", 0.3333, 0.8333, 0.4849], ["Si", 0.1667, 1.0, 0.4849], ["Si", 0.3333, 0.3333, 0.4849], ["Si", 0.5, 0.6667, 0.4849], ["Si", 0.5, 0.1667, 0.4849], ["Si", 0.6667, 0.5, 0.4849], ["Si", 0.8333, 0.8333, 0.4849], ["Si", 0.6667, 1.0, 0.4849], ["Si", 0.8333, 0.3333, 0.4849], ["Si", 0.0, 0.6667, 0.4849], ["Si", 0.0, 0.1667, 0.4849], ["C", 0.1667, 0.6667, 0.4712], ["C", 0.3333, 0.0, 0.4712], ["C", 0.1667, 0.1667, 0.4712], ["C", 0.3333, 0.5, 0.4712], ["C", 0.5, 0.8333, 0.4712], ["C", 0.5, 0.3333, 0.4712], ["C", 0.6667, 0.6667, 0.4712], ["C", 0.8333, 0.0, 0.4712], ["C", 0.6667, 0.1667, 0.4712], ["C", 0.8333, 0.5, 0.4712], ["C", 0.0, 0.8333, 0.4712], ["C", 0.0, 0.3333, 0.4712], ["Si", 0.1667, 0.6667, 0.4303], ["Si", 0.3333, 0.0, 0.4303], ["Si", 0.1667, 0.1667, 0.4303], ["Si", 0.3333, 0.5, 0.4303], ["Si", 0.5, 0.8333, 0.4303], ["Si", 0.5, 0.3333, 0.4303], ["Si", 0.6667, 0.6667, 0.4303], ["Si", 0.8333, 0.0, 0.4303], ["Si", 0.6667, 0.1667, 0.4303], ["Si", 0.8333, 0.5, 0.4303], ["Si", 0.0, 0.8333, 0.4303], ["Si", 0.0, 0.3333, 0.4303], ["C", 1.0, 0.5, 0.4168], ["C", 0.1667, 0.8333, 0.4168], ["C", 0.0, 0.0, 0.4168], ["C", 0.1667, 0.3333, 0.4168], ["C", 0.3333, 0.6667, 0.4168], ["C", 0.3333, 0.1667, 0.4168], ["C", 0.5, 0.5, 0.4168], ["C", 0.6667, 0.8333, 0.4168], ["C", 0.5, 1.0, 0.4168], ["C", 0.6667, 0.3333, 0.4168], ["C", 0.8333, 0.6667, 0.4168], ["C", 0.8333, 0.1667, 0.4168], ["Si", 1.0, 0.5, 0.3757], ["Si", 0.1667, 0.8333, 0.3757], ["Si", 0.0, 0.0, 0.3757], ["Si", 0.1667, 0.3333, 0.3757], ["Si", 0.3333, 0.6667, 0.3757], ["Si", 0.3333, 0.1667, 0.3757], ["Si", 0.5, 0.5, 0.3757], ["Si", 0.6667, 0.8333, 0.3757], ["Si", 0.5, 1.0, 0.3757], ["Si", 0.6667, 0.3333, 0.3757], ["Si", 0.8333, 0.6667, 0.3757], ["Si", 0.8333, 0.1667, 0.3757], ["C", 0.1667, 0.6667, 0.362], ["C", 0.3333, 0.0, 0.362], ["C", 0.1667, 0.1667, 0.362], ["C", 0.3333, 0.5, 0.362], ["C", 0.5, 0.8333, 0.362], ["C", 0.5, 0.3333, 0.362], ["C", 0.6667, 0.6667, 0.362], ["C", 0.8333, 0.0, 0.362], ["C", 0.6667, 0.1667, 0.362], ["C", 0.8333, 0.5, 0.362], ["C", 0.0, 0.8333, 0.362], ["C", 0.0, 0.3333, 0.362], ["H", 0.1667, 0.6667, 0.3389], ["H", 0.3333, 0.0, 0.3389], ["H", 0.1667, 0.1667, 0.3389], ["H", 0.3333, 0.5, 0.3389], ["H", 0.5, 0.8333, 0.3389], ["H", 0.5, 0.3333, 0.3389], ["H", 0.6667, 0.6667, 0.3389], ["H", 0.8333, 0.0, 0.3389], ["H", 0.6667, 0.1667, 0.3389], ["H", 0.8333, 0.5, 0.3389], ["H", 0.0, 0.8333, 0.3389], ["H", 0.0, 0.3333, 0.3389], ["Si", 0.0107, 0.5087, 0.9977], ["Si", 0.1687, 0.8391, 0.9998], ["Si", 0.0066, 0.0038, 0.9986], ["Si", 0.1638, 0.3321, 0.0034], ["Si", 0.3355, 0.678, 0.0023], ["Si", 0.335, 0.1672, 0.0017], ["Si", 0.4907, 0.4961, 0.0011], ["Si", 0.6624, 0.8266, 0.9987], ["Si", 0.5045, 0.0048, 0.0004], ["Si", 0.6681, 0.3343, 0.9997], ["Si", 0.8313, 0.6723, 0.9977], ["Si", 0.8318, 0.1692, 0.9996], ["C", 0.1663, 0.6725, 0.0143], ["C", 0.3359, 0.0008, 0.0141], ["C", 0.1679, 0.167, 0.0151], ["C", 0.3303, 0.505, 0.0148], ["C", 0.5057, 0.8388, 0.014], ["C", 0.5016, 0.3347, 0.0136], ["C", 0.6631, 0.6628, 0.0133], ["C", 0.8344, 0.9996, 0.0106], ["C", 0.6685, 0.17, 0.0149], ["C", 0.8378, 0.5055, 0.0101], ["C", 0.9993, 0.8348, 0.0128], ["C", 0.9979, 0.3363, 0.0132], ["Si", 0.1657, 0.6676, 0.0548], ["Si", 0.3338, 0.9996, 0.0548], ["Si", 0.1664, 0.1657, 0.0552], ["Si", 0.333, 0.5013, 0.0552], ["Si", 0.5017, 0.8347, 0.0547], ["Si", 0.5005, 0.3333, 0.0546], ["Si", 0.6661, 0.6657, 0.0543], ["Si", 0.8336, 0.9996, 0.0534], ["Si", 0.6668, 0.1671, 0.0549], ["Si", 0.8347, 0.5014, 0.0533], ["Si", 0.9996, 0.8333, 0.054], ["Si", 0.9988, 0.3342, 0.0544], ["C", 0.1667, 0.5, 0.0681], ["C", 0.3333, 0.8333, 0.0681], ["C", 0.1667, 1.0, 0.0681], ["C", 0.3333, 0.3333, 0.0681], ["C", 0.5, 0.6667, 0.0681], ["C", 0.5, 0.1667, 0.0681], ["C", 0.6667, 0.5, 0.0681], ["C", 0.8333, 0.8333, 0.0681], ["C", 0.6667, 1.0, 0.0681], ["C", 0.8333, 0.3333, 0.0681], ["C", 0.0, 0.6667, 0.0681], ["C", 0.0, 0.1667, 0.0681], ["Si", 0.1667, 0.5, 0.1092], ["Si", 0.3333, 0.8333, 0.1092], ["Si", 0.1667, 1.0, 0.1092], ["Si", 0.3333, 0.3333, 0.1092], ["Si", 0.5, 0.6667, 0.1092], ["Si", 0.5, 0.1667, 0.1092], ["Si", 0.6667, 0.5, 0.1092], ["Si", 0.8333, 0.8333, 0.1092], ["Si", 0.6667, 1.0, 0.1092], ["Si", 0.8333, 0.3333, 0.1092], ["Si", 0.0, 0.6667, 0.1092], ["Si", 0.0, 0.1667, 0.1092], ["C", 0.1667, 0.6667, 0.1228], ["C", 0.3333, 0.0, 0.1228], ["C", 0.1667, 0.1667, 0.1228], ["C", 0.3333, 0.5, 0.1228], ["C", 0.5, 0.8333, 0.1228], ["C", 0.5, 0.3333, 0.1228], ["C", 0.6667, 0.6667, 0.1228], ["C", 0.8333, 0.0, 0.1228], ["C", 0.6667, 0.1667, 0.1228], ["C", 0.8333, 0.5, 0.1228], ["C", 0.0, 0.8333, 0.1228], ["C", 0.0, 0.3333, 0.1228], ["Si", 0.1667, 0.6667, 0.1637], ["Si", 0.3333, 0.0, 0.1637], ["Si", 0.1667, 0.1667, 0.1637], ["Si", 0.3333, 0.5, 0.1637], ["Si", 0.5, 0.8333, 0.1637], ["Si", 0.5, 0.3333, 0.1637], ["Si", 0.6667, 0.6667, 0.1637], ["Si", 0.8333, 0.0, 0.1637], ["Si", 0.6667, 0.1667, 0.1637], ["Si", 0.8333, 0.5, 0.1637], ["Si", 0.0, 0.8333, 0.1637], ["Si", 0.0, 0.3333, 0.1637], ["C", 1.0, 0.5, 0.1773], ["C", 0.1667, 0.8333, 0.1773], ["C", 0.0, 0.0, 0.1773], ["C", 0.1667, 0.3333, 0.1773], ["C", 0.3333, 0.6667, 0.1773], ["C", 0.3333, 0.1667, 0.1773], ["C", 0.5, 0.5, 0.1773], ["C", 0.6667, 0.8333, 0.1773], ["C", 0.5, 1.0, 0.1773], ["C", 0.6667, 0.3333, 0.1773], ["C", 0.8333, 0.6667, 0.1773], ["C", 0.8333, 0.1667, 0.1773], ["Si", 1.0, 0.5, 0.2183], ["Si", 0.1667, 0.8333, 0.2183], ["Si", 0.0, 0.0, 0.2183], ["Si", 0.1667, 0.3333, 0.2183], ["Si", 0.3333, 0.6667, 0.2183], ["Si", 0.3333, 0.1667, 0.2183], ["Si", 0.5, 0.5, 0.2183], ["Si", 0.6667, 0.8333, 0.2183], ["Si", 0.5, 1.0, 0.2183], ["Si", 0.6667, 0.3333, 0.2183], ["Si", 0.8333, 0.6667, 0.2183], ["Si", 0.8333, 0.1667, 0.2183], ["C", 0.1667, 0.6667, 0.232], ["C", 0.3333, 0.0, 0.232], ["C", 0.1667, 0.1667, 0.232], ["C", 0.3333, 0.5, 0.232], ["C", 0.5, 0.8333, 0.232], ["C", 0.5, 0.3333, 0.232], ["C", 0.6667, 0.6667, 0.232], ["C", 0.8333, 0.0, 0.232], ["C", 0.6667, 0.1667, 0.232], ["C", 0.8333, 0.5, 0.232], ["C", 0.0, 0.8333, 0.232], ["C", 0.0, 0.3333, 0.232], ["H", 0.1667, 0.6667, 0.2552], ["H", 0.3333, 0.0, 0.2552], ["H", 0.1667, 0.1667, 0.2552], ["H", 0.3333, 0.5, 0.2552], ["H", 0.5, 0.8333, 0.2552], ["H", 0.5, 0.3333, 0.2552], ["H", 0.6667, 0.6667, 0.2552], ["H", 0.8333, 0.0, 0.2552], ["H", 0.6667, 0.1667, 0.2552], ["H", 0.8333, 0.5, 0.2552], ["H", 0.0, 0.8333, 0.2552], ["H", 0.0, 0.3333, 0.2552], ["Si", 0.8868, 0.5011, 0.7615], ["O", 0.8281, 0.7047, 0.6329], ["O", 0.9141, 0.1819, 0.7637], ["O", 0.1782, 0.8336, 0.6293], ["O", 0.2746, 0.5225, 0.9327], ["Si", 0.5162, 0.038, 0.7942], ["Si", 0.7907, 0.4349, 0.8552], ["O", 0.1758, 0.8642, 0.9637], ["O", 0.1511, 0.833, 0.7455], ["O", 0.4935, 0.2919, 0.9021], ["O", 0.812, 0.1749, 0.9643], ["O", 0.7493, 0.5018, 0.8834], ["Si", 0.3343, 0.4221, 0.8609], ["O", 0.3016, 0.4192, 0.8273], ["O", 0.3513, 0.3382, 0.6759], ["O", 0.9135, 0.6567, 0.7713], ["Si", 0.7948, 0.8374, 0.7168], ["O", 0.3607, 0.6334, 0.707], ["O", 0.4896, 0.0455, 0.873], ["O", 0.4673, 0.9266, 0.8209], ["O", 0.7316, 0.1908, 0.7258], ["O", 0.322, 0.0186, 0.6748], ["O", 0.3309, 0.1733, 0.6275], ["O", 0.3351, 0.7161, 0.9682], ["O", 0.5013, 0.4975, 0.8714], ["Si", 0.9212, 0.8503, 0.654], ["O", 0.8614, 0.3697, 0.6776], ["O", 0.2778, 0.2997, 0.9226], ["O", 0.1593, 0.32, 0.9687], ["O", 0.6805, 0.1308, 0.6645], ["O", 0.9892, 0.9853, 0.631], ["Si", 0.1868, 0.0131, 0.9503], ["Si", 0.3052, 0.8511, 0.7547], ["Si", 0.7989, 0.2889, 0.6455], ["O", 0.663, 0.6782, 0.7209], ["Si", 0.3361, 0.6873, 0.8887], ["O", 0.3852, 0.0086, 0.7717], ["Si", 0.6848, 0.8528, 0.886], ["O", 0.2334, 0.7056, 0.9137], ["O", 0.9526, 0.5409, 0.8453], ["Ba", 0.1769, 0.5701, 0.8193], ["O", 0.4865, 0.9867, 0.6269], ["Ba", 0.4573, 0.5898, 0.76], ["O", 0.0374, 0.9239, 0.7888], ["O", 0.3228, 0.1512, 0.9663], ["Ba", 0.9508, 0.7929, 0.8417], ["O", 0.8216, 0.6943, 0.9623], ["O", 0.0378, 0.8335, 0.673], ["Ba", 0.2546, 0.1738, 0.8046], ["Ba", 0.5552, 0.6356, 0.6692], ["Si", 0.011, 0.8287, 0.7608], ["O", 0.5264, 0.0268, 0.965], ["Si", 0.7147, 0.7248, 0.9408], ["O", 0.2257, 0.7449, 0.68], ["Si", 0.3743, 0.7834, 0.6978], ["O", 0.4006, 0.8941, 0.7244], ["O", 0.7245, 0.0215, 0.8812], ["O", 0.0557, 0.5367, 0.9621], ["O", 0.2493, 0.9656, 0.8403], ["Ba", 0.467, 0.1905, 0.7074], ["O", 0.1924, 0.3199, 0.6284], ["Si", 0.0495, 0.3408, 0.7545], ["O", 0.9589, 0.4539, 0.6299], ["Si", 0.6581, 0.1273, 0.8833], ["O", 0.7513, 0.3767, 0.7784], ["Si", 0.1991, 0.8679, 0.6638], ["O", 0.6678, 0.1744, 0.9169], ["O", 0.4493, 0.4688, 0.9665], ["O", 0.265, 0.2448, 0.8702], ["O", 0.9384, 0.8681, 0.734], ["O", 0.6612, 0.8819, 0.6309], ["Si", 0.3749, 0.9351, 0.8493], ["O", 0.8243, 0.8652, 0.6806], ["O", 0.8493, 0.1864, 0.6272], ["O", 0.7735, 0.8455, 0.9154], ["O", 0.0146, 0.3495, 0.7194], ["O", 0.0402, 0.009, 0.9631], ["O", 0.3103, 0.7274, 0.7723], ["O", 0.5072, 0.3859, 0.7825], ["Si", 0.3341, 0.3125, 0.6421], ["O", 0.2245, 0.043, 0.9154], ["Si", 0.6205, 0.3584, 0.7993], ["O", 0.6201, 0.5719, 0.9233], ["Si", 0.6666, 0.1707, 0.9512], ["O", 0.3432, 0.6466, 0.6302], ["O", 0.6642, 0.3126, 0.9644], ["Si", 0.7571, 0.084, 0.7486], ["O", 0.6416, 0.7887, 0.9638], ["O", 0.5148, 0.865, 0.6766], ["O", 0.6782, 0.321, 0.6296], ["O", 0.7354, 0.7996, 0.8591], ["Ba", 0.1552, 0.4722, 0.6684], ["Si", 0.5935, 0.4682, 0.8957], ["O", 0.0182, 0.4673, 0.7685], ["Si", 0.8607, 0.3409, 0.7115], ["O", 0.2004, 0.3626, 0.7633], ["Si", 0.2991, 0.4037, 0.9483], ["O", 0.7494, 0.9543, 0.7296], ["O", 0.3085, 0.7689, 0.8614], ["O", 0.8534, 0.474, 0.7268], ["O", 0.6385, 0.0297, 0.7744], ["O", 0.7504, 0.2699, 0.8631], ["O", 0.5082, 0.7645, 0.8951], ["Si", 0.2117, 0.6226, 0.9445], ["O", 0.6861, 0.4428, 0.8295], ["Si", 0.5939, 0.9724, 0.6495], ["Si", 0.3167, 0.2078, 0.9013], ["O", 0.4763, 0.4566, 0.6274], ["O", 0.5498, 0.1884, 0.8088], ["O", 0.2709, 0.5216, 0.8757]]}, "definitions": "The barrier for holes is the channel's valence edge less the insulator's, and that for electrons is the insulator's conduction edge less the channel's. By our own rule, the glass's valence edge passes over one filled level for every 20 anions, which in oxides usually puts it 0.2 to 0.7 eV under the highest, and with nitrogen can put it further. Its conduction edge passes over up to as many empty levels that are spread over fewer than ten atoms.", "run_times": ["r²SCAN and HSE06 on the channel's crystal (8 atoms): 8 s on 16 vCPUs (Intel Xeon).", "melt, quench and vibrations of the glass with PET-MAD, 6 runs (112 atoms): 2,638 to 3,218 s each on 4 vCPUs (AMD EPYC).", "r²SCAN relaxation of the glass in the DFT code, 6 runs (112 atoms): 131 to 828 s each on 16 vCPUs (AMD EPYC, Intel Xeon).", "levels of the glass in the DFT code, once with HSE06 and twice with dielectric-dependent PBE0, 6 runs (112 atoms): 359 to 433 s each on 16 vCPUs (AMD EPYC).", "melt and quench of the insulator on the channel with PET-MAD, 10 runs (278 atoms): 1,139 to 3,439 s each on 16 vCPUs (AMD EPYC, Intel Xeon).", "r²SCAN relaxation of the stack in the DFT code, 10 runs (374 atoms): 170 to 473 s each on 16 vCPUs (Intel Xeon)."]}